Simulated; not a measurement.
{"formula": "Sr3ScNb2O9", "space_group": "P-3m1", "property": "orbital make-up of the electronic states", "method": {"name": "r²SCAN, with Löwdin's projections of the states", "program": "our DFT code", "known_error": "In our tests on 61 crystals, our DFT code and VASP agreed within 0.05 eV on a centre and 1 point on a share nine times in ten, but another choice of orbitals often changes a share by 10 to 60% of itself, and typically moves a centre by 0.1 eV, or by 0.3 for an early metal's d and 0.7 for a metal's p."}, "notes": ["Our DFT code projects the states on free atoms' orbitals, made orthogonal by Löwdin's method, and our own script averages over energy, so counts and shares are approximate.", "A shell's centre is the mean energy of the middle 80% of its filled states, over all its element's atoms, and its marks are the means around their 10% and 90% points. Its count includes its share of the bonds, so a formally empty shell has one too.", "What a shell has below the lowest energy that is counted, as in the 2s bands of N, O and F, is left out, so its count can be short.", "Energies are from the Fermi level, and states are counted down to −12 eV. A shell may have gaps between its marks, so its centre is a mean and needn't be a level. Weight in a distant band can pull a mark far out, and the centre too.", "Densities of states are of both spins, and are converged to about 5%, except beside narrow peaks and in dips. Those at the Fermi level are averaged over about 0.1 eV, so beside a steep edge they take in its tail.", "The rest of the states lies in shells that aren't named, such as most elements' outer s, or in no orbital, as between the atoms. Most metals' empty p shells aren't projected on, so their neighbours' counts and shares take in part of that weight.", "The empty d shell of Sr is projected on for the shares, and not for the counts.", "The d shells of Sr and Sc are wide enough to take in part of the neighbours' states, so their weight in the filled states and at the Fermi level can be too high."], "values": {"filled_shells": {"Sc 3d": {"electrons_per_atom": 1.3, "centre_eV": -5.93, "lower_mark_eV": -7.5, "upper_mark_eV": -2.4}, "Nb 4d": {"electrons_per_atom": 2.7, "centre_eV": -6.6, "lower_mark_eV": -8.0, "upper_mark_eV": -1.4}, "O 2p": {"electrons_per_atom": 5.0, "centre_eV": -5.59, "lower_mark_eV": -7.5, "upper_mark_eV": -4.1}}, "states_at_the_fermi_level_per_eV_per_atom": 0.23, "mean_states_per_eV_per_atom_in_ranges_from_the_fermi_level": {"−1.5 to 0 eV": 0.044, "−0.3 to 0 eV": 0.19, "0 to 0.3 eV": 0.28, "0 to 1.5 eV": 0.35}, "shares_at_the_fermi_level_percent": {"Nb 4d": 72, "O 2p": 11, "Sc 3d": 10, "Sr 4d": 5, "the rest": 2}, "states_at_the_fermi_level_per_eV_per_atom_of_its_element": {"Sr 4d": 0.053, "Sc 3d": 0.33, "Nb 4d": 1.22, "O 2p": 0.041}}, "structure": {"cell": {"a": 5.721, "c": 7.002}, "sites": [["Sr", "1a", 0, 0, 0], ["Sr", "2d", "1/3", "2/3", 0.3381], ["Sc", "1b", 0, 0, 0.5], ["Nb", "2d", "1/3", "2/3", 0.8308], ["O", "3e", 0.5, 0, 0], ["O", "6i", 0.1699, 0.8301, 0.6719]], "relaxed_in": "r²SCAN", "starting_structure": "a calculated one from the Alexandria database"}, "ground_state": {"method": "r²SCAN", "program": "our DFT code", "energy_above_hull_meV_per_atom": 21, "magnetic_order": "none"}, "notes_on_the_results": {"notes": ["Within 1.5 eV of the Fermi level the density of states, per eV and atom and averaged over about 0.1 eV, is highest (0.82) at the upper end of that range. Unaveraged, it is under 0.002, as in a gap or a very light band, from about −3.54 to −0.49 eV.", "The remaining notes are on the crystal's structure and ground state.", "The ground state's Fermi level lies about 0.5 eV above a gap of about 3.1 eV, with 1 electron between them for every 15 atoms."]}, "run_times": {"this_property": ["Our DFT code, r²SCAN single point with density of states, 2 runs (15 atoms, 245 k-points, 1,690-point k-mesh for the density of states): 21 s each on 16 vCPUs (AMD EPYC).", "Of these, the runs added for the analysis of the shells (methods run: r²SCAN) used 5.6 vCPU-minutes.", "Of these, the runs added for the analysis of the Fermi level (methods run: r²SCAN) used 5.6 vCPU-minutes.", "A calculation may also rest on runs that weren't added for it."]}}